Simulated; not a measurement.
{"formula": "Mg3V2O8", "space_group": "Cmce", "property": "Seebeck coefficient against doping and temperature", "of": {"carriers": "holes"}, "method": {"name": "Boltzmann equation at a constant relaxation time, on HSE06's bands with spin–orbit coupling, as our own script fitted them to its levels and r²SCAN's", "program": "The DFT code and BoltzTraP2 26.3.1", "known_error": "In our only tests with gaps over 1 eV in r²SCAN, on three oxides and TiCoSb, whose gaps reach 2.2 eV, it fell short of all 14 measured coefficients, typically by a third. Our checks add no k-points between the lines that a note describes, so a value can occasionally be off by several times what they show, above all where many bands cross near an edge, as in a supercell."}, "notes": ["Each mass is that of one parabolic band with as many holes and the same conductivity or Seebeck coefficient.", "The values without an axis are for grains of all orientations side by side.", "While one sign of carrier conducts, the coefficient depends on how the relaxation time changes with energy, and not on its length. The second set of values has scattering in proportion to the density of states, which in doped crystals missed measurements by more, nearly always falling short, and sometimes had the wrong sign.", "Doping only moves the Fermi level in the static crystal's bands, which is crude at 10²¹ per cm³. Phonon drag and polarons are left out, and whether the crystal can be so doped or so heated isn't calculated.", "The remaining notes are on the crystal's structure and ground state.", "In our tests on thirteen oxides of pentavalent V, the gap in r²SCAN was from 13% narrower than the measured one to 30% wider, and more often wider."], "caution": "Some of these results are doubtful; see the notes after them.", "structure": {"cell": {"a": 6.032, "b": 11.436, "c": 8.292}, "sites": [["Mg", "4a", 0, 0, 0], ["Mg", "8e", 0.25, 0.1357, 0.25], ["V", "8f", 0, 0.1203, 0.6197], ["O", "8f", 0, 0.0024, 0.2458], ["O", "8f", 0, 0.2482, 0.7262], ["O", "16g", 0.2285, 0.1176, 0.501]], "relaxed_in": "r²SCAN", "starting_structure": "a calculated one from the Materials Project"}, "values": {"net_doping_per_cm3": [1e+18, 1e+19, 1e+20, 1e+21], "seebeck_coefficient_microvolt_per_K": {"300 K": [658, 460, 265, 99], "600 K": [753, 554, 358, 172], "900 K": [810, 612, 414, 222]}, "seebeck_coefficient_with_scattering_by_density_of_states_microvolt_per_K": {"300 K": [606, 408, 214, 41], "600 K": [688, 490, 292, 102], "900 K": [744, 546, 348, 154]}, "seebeck_coefficient_by_axis_microvolt_per_K": {"a": {"300 K": [663, 465, 271, 109], "600 K": [757, 559, 362, 174], "900 K": [806, 608, 410, 215]}, "b": {"300 K": [655, 456, 260, 78], "600 K": [750, 552, 356, 176], "900 K": [831, 633, 436, 250]}, "c": {"300 K": [656, 458, 263, 100], "600 K": [750, 552, 355, 169], "900 K": [null, null, null, null]}}, "conductivity_over_relaxation_time_1e18_per_ohm_m_s": {"300 K": [0.0074, 0.074, 0.73, 6.2], "600 K": [0.0052, 0.052, 0.51, 4.4], "900 K": [0.0035, 0.035, 0.34, 3.1]}, "conductivity_over_relaxation_time_by_axis_1e18_per_ohm_m_s": {"a": {"300 K": [0.0079, 0.079, 0.78, 7.0], "600 K": [0.0058, 0.058, 0.57, 5.0], "900 K": [0.0039, 0.039, 0.39, 3.5]}, "b": {"300 K": [0.0045, 0.045, 0.45, 3.5], "600 K": [0.003, 0.03, 0.29, 2.4], "900 K": [0.0021, 0.021, 0.21, 1.9]}, "c": {"300 K": [0.0098, 0.098, 0.96, 8.0], "600 K": [0.0067, 0.067, 0.66, 5.6], "900 K": [null, null, null, null]}}, "fermi_level_below_the_valence_band_top_eV": {"300 K": [-0.14, -0.08, -0.01, 0.08], "600 K": [-0.34, -0.22, -0.1, 0.04], "900 K": [-0.57, -0.39, -0.21, -0.02]}, "conductivity_mass_in_electron_masses": {"300 K": [3.8, 3.8, 3.9, 4.6], "600 K": [5.4, 5.5, 5.5, 6.5], "900 K": [8.1, 8.1, 8.2, 9.1]}, "seebeck_mass_in_electron_masses": {"300 K": [3.6, 3.6, 3.6, 3.6], "600 K": [3.7, 3.7, 3.7, 3.7], "900 K": [3.9, 3.9, 3.9, 3.9]}, "highest_power_factor_over_relaxation_time_1e10_W_per_m_K2_s": {"300 K": 6.9, "600 K": 13, "900 K": 15}, "doping_at_that_power_factor_per_cm3": {"300 K": 4e+20, "600 K": 1e+21, "900 K": 1e+21}, "seebeck_coefficient_at_that_power_factor_microvolt_per_K": {"300 K": 150, "600 K": 175, "900 K": 222}, "gap_of_these_bands_eV": 4.96}, "ground_state": {"method": "r²SCAN", "program": "dft", "energy_above_hull_meV_per_atom": 0, "magnetic_order": "none"}, "notes_on_the_results": {"notes": ["The bands are r²SCAN's, corrected by a fit to HSE06's own levels at 38 k-points. Near the edges the fit misses a point that is left out of it by about 2 meV, on average.", "The bands have a gap of 4.96 eV, against a gap of 3.72 eV in r²SCAN with spin–orbit coupling.", "Within 0.3 eV of their top, the valence bands have maxima at the zone-boundary point k = (0, 1, 0) (one valley), at the zone-boundary point k = (0, 1, 0) (one valley, 0.15 eV lower), at the zone-boundary point k = (0, 0, 0.5) (one valley, 0.19 eV lower), at the zone-boundary point k = (0, 1, 0) (one valley, 0.24 eV lower) and further off at other points. Here k is in the reciprocal axes of the conventional cell. Valleys with a barrier of under 15 meV between them count as one. Where two bands cross, the interpolation can make the crossing look like a valley.", "The sums count the calculated bands' states within 1.2 eV of the band edges, with BoltzTraP2's limit on the Fermi function's argument (fd._FD_XMAX) set to 60. For the second set, our script finds the mean squared velocity at each energy in bins of 0.005 meV, on up to eight randomly shifted k-meshes.", "BoltzTraP2 interpolated the bands from 198 k-points that symmetry leaves distinct, and misses further points near the edges by about 3 meV. The crystal's lattice planes lie up to 8.3 Å apart, so each k-point near a band edge was put on a line of 16 across the zone, at right angles to those planes. As a check, the sums were repeated with lines of half as many, and with a Fourier series that is smoother from one line to the next, each time with other random shifts. That changes the given tables of Seebeck coefficients and conductivities by 5% or less, with a coefficient's size taken as at least 86 μV/K and at most 500. Any that it changes by over 5%, or doesn't give, is null, as is an axis's coefficient wherever its conductivity is. So is any mass or power factor that rests on one, or itself changes by over 10%, or whose best doping isn't settled.", "The highest power factor is sought among the dopings of 10¹⁷ to 10²¹ per cm³ that give the coefficient the carriers' own sign, and leave the Fermi level within 0.5 eV of the gap. At 900 K it is still rising at one of those limits.", "The remaining notes are on the crystal's structure and ground state.", "Learned potentials relaxed some other structures of this formula and put them higher, and DFT didn't calculate them, so one may still be lower."]}, "run_times": {"this_property": ["r²SCAN+SOC single point with band energies, 6 runs (26 atoms, 45 k-points): from 14 s (bands at 8 k-points) to 2.5 min (bands at 49 k-points) on 16 vCPUs, summing to 5.7 min.", "Gaussian-process model of a hybrid's correction to the bands, 3 runs: 1 to 2 s each on 4 vCPUs (AMD EPYC), summing to 4 s.", "HSE06+SOC single point with band energies, 5 runs (26 atoms, 18 k-points, bands at 6 k-points, light settings): 98 s to 2.0 min each on 32 vCPUs (AMD EPYC), summing to 8.6 min.", "BoltzTraP2, band interpolation and Boltzmann transport, 3 runs (26 atoms, 25 bands): from 50 s (198 irreducible k-points) to 60 s (104 irreducible k-points) on 4 vCPUs (Intel Xeon), summing to 2.8 min.", "BoltzTraP2, band interpolation and search for valleys (26 atoms, 25 bands, 56 irreducible k-points): 4 s on 4 vCPUs (Intel Xeon).", "Together these used 6.3 vCPU-hours."]}}